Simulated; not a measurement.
{"formula": "Ca2(SO3)(SO4)", "space_group": "P-1", "property": "Seebeck coefficient against doping and temperature", "of": {"carriers": "holes"}, "method": {"name": "Boltzmann equation at a constant relaxation time, on r²SCAN's bands with spin–orbit coupling", "program": "The DFT code and BoltzTraP2 26.3.1", "known_error": "In our only tests with gaps over 1 eV in r²SCAN, on three oxides and TiCoSb, whose gaps reach 2.2 eV, it fell short of all 14 measured coefficients, typically by a third. Our checks add no k-points between the lines that a note describes, so a value can occasionally be off by several times what they show, above all where many bands cross near an edge, as in a supercell."}, "notes": ["Each mass is that of one parabolic band with as many holes and the same conductivity or Seebeck coefficient.", "The values without an axis are for grains of all orientations side by side. In so low a symmetry the axes are the conductivity's principal ones, which are found anew at each doping and temperature.", "While one sign of carrier conducts, the coefficient depends on how the relaxation time changes with energy, and not on its length. The second set of values has scattering in proportion to the density of states, which in doped crystals missed measurements by more, nearly always falling short, and sometimes had the wrong sign.", "The highest power factor is sought among the dopings of 10¹⁷ to 10²¹ per cm³ that give the coefficient the carriers' own sign, and leave the Fermi level within 0.5 eV of the gap.", "Doping only moves the Fermi level in the static crystal's bands, which is crude at 10²¹ per cm³. Phonon drag and polarons are left out, and whether the crystal can be so doped or so heated isn't calculated.", "The remaining notes are on the crystal's structure and ground state.", "The gap in r²SCAN is typically 20 to 30% too narrow, by our tests."], "caution": "Some of these results are doubtful; see the notes after them.", "values": {"net_doping_per_cm3": [1e+18, 1e+19, 1e+20, 1e+21], "seebeck_coefficient_microvolt_per_K": {"300 K": [694, 496, 298, 107], "600 K": [756, 558, 360, 163], "900 K": [788, 590, 392, 193]}, "seebeck_coefficient_with_scattering_by_density_of_states_microvolt_per_K": {"300 K": [653, 454, 258, 71], "600 K": [729, 531, 333, 140], "900 K": [778, 579, 381, 187]}, "seebeck_coefficient_by_axis_microvolt_per_K": {"best conducting": {"300 K": [694, 496, 299, 107], "600 K": [752, 554, 356, 157], "900 K": [782, 583, 385, 185]}, "second": {"300 K": [690, 492, 296, 112], "600 K": [772, 574, 376, 184], "900 K": [811, 613, 415, 218]}, "third": {"300 K": [696, 498, 299, 101], "600 K": [755, 557, 358, 162], "900 K": [787, 588, 390, 191]}}, "conductivity_over_relaxation_time_1e18_per_ohm_m_s": {"300 K": [0.0046, 0.046, 0.45, 3.5], "600 K": [0.0026, 0.026, 0.25, 2.1], "900 K": [0.0017, 0.017, 0.17, 1.5]}, "conductivity_over_relaxation_time_by_axis_1e18_per_ohm_m_s": {"best conducting": {"300 K": [0.0097, 0.097, 0.95, 7.5], "600 K": [0.0054, 0.054, 0.53, 4.5], "900 K": [0.0036, 0.036, 0.35, 3.1]}, "second": {"300 K": [0.0025, 0.025, 0.24, 1.9], "600 K": [0.0015, 0.015, 0.14, 1.3], "900 K": [0.0011, 0.011, 0.11, 0.99]}, "third": {"300 K": [0.0016, 0.016, 0.15, 1.2], "600 K": [0.00088, 0.0088, 0.086, 0.72], "900 K": [0.00059, 0.0059, 0.058, 0.51]}}, "fermi_level_below_the_valence_band_top_eV": {"300 K": [-0.16, -0.1, -0.03, 0.04], "600 K": [-0.37, -0.25, -0.13, 0.0], "900 K": [-0.6, -0.42, -0.24, -0.05]}, "conductivity_mass_in_electron_masses": {"300 K": [6.2, 6.2, 6.3, 8.0], "600 K": [11, 11, 11, 13], "900 K": [16, 16, 16, 18]}, "seebeck_mass_in_electron_masses": {"300 K": [4.7, 4.7, 4.7, 3.9], "600 K": [3.8, 3.8, 3.8, 3.4], "900 K": [3.3, 3.3, 3.2, 3.0]}, "highest_power_factor_over_relaxation_time_1e10_W_per_m_K2_s": {"300 K": 5.4, "600 K": 5.9, "900 K": 5.7}, "doping_at_that_power_factor_per_cm3": {"300 K": 4e+20, "600 K": 7e+20, "900 K": 9e+20}, "seebeck_coefficient_at_that_power_factor_microvolt_per_K": {"300 K": 182, "600 K": 195, "900 K": 200}, "gap_of_these_bands_eV": 5.21}, "structure": {"cell": {"a": 5.209, "b": 6.384, "c": 9.373, "alpha": 106.23, "beta": 96.15, "gamma": 102.79}, "sites": [["Ca", "2i", 0.16, 0.283, 0.4859], ["Ca", "2i", 0.1777, 0.2733, 0.9515], ["S", "2i", 0.3313, 0.773, 0.8159], ["S", "2i", 0.3492, 0.7367, 0.3063], ["O", "2i", 0.1266, 0.8808, 0.897], ["O", "2i", 0.1614, 0.6211, 0.6618], ["O", "2i", 0.181, 0.6123, 0.1568], ["O", "2i", 0.2103, 0.9045, 0.3854], ["O", "2i", 0.3786, 0.5841, 0.3972], ["O", "2i", 0.3948, 0.6117, 0.8994], ["O", "2i", 0.3761, 0.1563, 0.7067]], "relaxed_in": "r²SCAN", "starting_structure": "a calculated one from the Alexandria database"}, "ground_state": {"method": "r²SCAN", "program": "dft", "energy_above_hull_meV_per_atom": 96, "magnetic_order": "none"}, "notes_on_the_results": {"notes": ["The holes are so heavy that they may hop rather than move in bands, which the calculation assumes.", "The bands have a gap of 5.21 eV, against a gap of 5.21 eV without spin–orbit coupling.", "Within 0.3 eV of their top, the valence bands have maxima at the zone-boundary point k = (0.5, 0, 0) (one valley) and at the zone-boundary point k = (0.5, 0, −0.5) (one valley, 0.14 eV lower). Here k is in the reciprocal axes of the conventional cell. Valleys with a barrier of under 15 meV between them count as one. Where two bands cross, the interpolation can make the crossing look like a valley.", "The sums count the calculated bands' states within 1.2 eV of the band edges, with BoltzTraP2's limit on the Fermi function's argument (fd._FD_XMAX) set to 60. For the second set, our script finds the mean squared velocity at each energy in bins of 0.005 meV, on up to eight randomly shifted k-meshes.", "BoltzTraP2 interpolated the bands from 1,643 k-points that symmetry leaves distinct, and misses further points near the edges by about 1 meV. The crystal's lattice planes lie up to 8.9 Å apart, so each k-point near a band edge was put on a line of 16 across the zone, at right angles to those planes. As a check, the sums were repeated with lines of half as many, and with a Fourier series that is smoother from one line to the next, each time with other random shifts. That changes the given tables of Seebeck coefficients and conductivities by 1% or less, with a coefficient's size taken as at least 86 μV/K and at most 500."]}, "run_times": {"this_property": ["r²SCAN+SOC single point with band energies, 2 runs (22 atoms, 40 k-points): 62 s (bands at 71 k-points) and 2.2 min (bands at 216 k-points) on 16 vCPUs (Intel Xeon).", "r²SCAN+SOC single point with band energies, 6 runs (22 atoms, 40 k-points, bands at 233 k-points): 1.7 to 5.1 min each on 16 vCPUs (Intel Xeon), summing to 20 min.", "BoltzTraP2, band interpolation and Boltzmann transport, 3 runs (22 atoms, 10 bands): from 17 s (823 irreducible k-points) to 35 s (1,643 irreducible k-points) on 4 vCPUs (AMD EPYC), summing to 84 s.", "BoltzTraP2, band interpolation and search for valleys (22 atoms, 10 bands, 251 irreducible k-points): 2 s on 4 vCPUs (Intel Xeon).", "Together these used 6.4 vCPU-hours."]}}